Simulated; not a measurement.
{"reaction": "[Ce(C₂H₆O₇P₂)(OH)(H₂O)₅]⁺ ⇌ [Ce(C₂H₅O₇P₂)(OH)(H₂O)₄] + H₂O + H⁺", "what": "Loss of a proton from Ce(IV) with 1 × 1-hydroxyethane-1,1-diphosphonate, at a net charge of +1", "ligand": {"name": "1-hydroxyethane-1,1-diphosphonate", "as_a_neutral_molecule": "C₂H₈O₇P₂", "SMILES_without_its_movable_protons,_and_with_its_donors_numbered": "[O-:1]P([O-:2])(=[O:3])C(C)([O-:7])P([O-:4])([O-:5])=[O:6]"}, "about": "An equilibrium in water at 25 °C and infinite dilution, of the sort that decides what wet etches, cleans and polishes dissolve and keep in solution. A complex here has one central atom, and is given in its lowest form found, with whatever number of bound waters that has. Ions and ligands are crossed to fill series, so many of these species would really precipitate, polymerise or react further, or form too slowly to be seen, and none of that is considered.", "series": ["Loss of a proton from M(IV) with 1 × 1-hydroxyethane-1,1-diphosphonate, at a net charge of +1", "Loss of a proton from Ce(IV) with 1 × L, at a net charge of +1", "Loss of a proton from Ce(IV) with n × 1-hydroxyethane-1,1-diphosphonate, at a net charge of +3 − 2n", "Loss of a proton from Ce(IV) with 1 × 1-hydroxyethane-1,1-diphosphonate, at a net charge of q"], "method": {"solvent": "There are two models of the water, both inside a continuum. The fuller one gives each solute 12 explicit outer waters, beyond any that are bound to its centre. The other has no outer waters. The continuum has no hydrogen bonds, and hydrates small or highly charged ions too weakly, so without outer waters a reaction that neutralises charge is often too favourable by many powers of ten.", "structures": "The learned potential OrbMol-v2, with a cheap continuum and corrections from DFT, searched the number of bound waters, the donors, the protons' places, the shape and the conformation. The lowest forms were then relaxed in B3LYP-D4 by PySCF, in C-PCM water with SMD's radii, with def2-SVP on H to F, def2-TZVP on heavier atoms (less the main groups' f functions), and diffuse functions on N, chalcogens and halogens. They were ranked by their free energy in ωB97M-V, the main method, less 8 kJ/mol for each bound water, which is our estimate of its gain from outer waters. The lowest was given outer waters, as were any close second and any likely form with one or two more bound waters, which may last only among outer ones. The lowest of those was then taken, by that method and the potential's vibrations, or by DFT's own where those were in doubt. It's used in every method. The model with no outer waters uses the form from which that cluster was begun, which needn't be its own lowest. Except under its clusters, a species is described below as it is with no outer waters.", "outer_waters": "The learned potential searched about 250 arrangements of the outer waters on that form, and B3LYP-D4 relaxed the whole of the likeliest cluster in which the solute keeps its protons and ligands. Its vibrations are from one-sided differences of DFT's forces, less the potential's estimate of their anharmonic error. A solute X has the chemical potential of X(H₂O)₁₂, less that of (H₂O)₁₂ at a twelfth of the liquid's concentration. One minimum so stands for the liquid's many arrangements. Bound waters may come off as it relaxes, which leaves more than 12 outer ones, and those further ones are subtracted at water's own chemical potential. The solute's conformation isn't searched again among the waters, so it may keep an inner hydrogen bond that they would really open. A free ligand, or an ion with only water's ligands, usually has the mean of two or three independent searches. Any CCSD(T) value with outer waters is ωB97M-V's, plus what CCSD(T) changes in the reaction without them, in which each proton is for this counted as H₃O⁺ less H₂O. There is none if a species has another form among the waters.", "free_energies": "All methods share the terms for nuclear motion: a rigid rotor with B3LYP-D4's unscaled harmonic vibrations, from differences of its forces, with Grimme's free-rotor entropy for modes under about 100 cm⁻¹. Small imaginary wavenumbers, which waters' nearly free turns often give, count as real. The terms include the spin's multiplicity and the symmetry number, which for a complex and its clusters is that of its donors on the nearest ideal polyhedron, halved if it's chiral and its ligand isn't. A linear complex has the whole molecule's, if that is larger. Other forms, conformers and orbital degeneracy aren't counted. Solutes are at 1 mol/L, and water is the pure liquid.", "stand_ins": "So it searched again, with a closed-shell element standing in for the centre, for the forms and outer waters of [Ce(C₂H₆O₇P₂)(OH)(H₂O)₅]⁺, and for the forms and outer waters of [Ce(C₂H₅O₇P₂)(OH)(H₂O)₄]. DFT relaxed both results with the real element, and the second was taken if it was clearly lower or a new form.", "energies": "Final energies are single points by PySCF, in the def2-TZVPD basis with density fitting, in SMD's continuum of water at 25 °C, with SMD18's radii for Br and I and at least 2 Å for each metal. Elements past Kr have def2's scalar-relativistic core potentials, and there is no other relativity, no spin–orbit coupling and no counterpoise correction. The second continuum is C-PCM, with 1.2 times the van der Waals radii (1.32 Å for H, and at least 2.4 Å for metals) and no surface tensions. The values in a vacuum are on the same structures. There most ions with two or more negative charges don't bind their last electrons, which only the basis holds in. Ce has def2-TZVP, with no diffuse functions.", "water": "With outer waters, a water molecule's chemical potential is the step from (H₂O)₁₂ to (H₂O)₁₃, by the means of about 16 searches of each. Without them, it's that of one molecule in the continuum, at 55.34 mol/L.", "protons": "With outer waters, the proton's chemical potential is calculated, as the step from (H₂O)₁₂ to H⁺(H₂O)₁₂. Without them it isn't calculated: its hydration free energy is −1112.5 kJ/mol, which Tissandier and colleagues derived from measurements (as given by Kelly, Cramer and Truhlar, J. Phys. Chem. B 111, 408).", "properties": "Charges, spins and Wiberg's bond orders are of ωB97M-V's orbitals in SMD, in intrinsic atomic orbitals that are built on the free atoms' Hartree–Fock orbitals. The frontier levels are that calculation's too, where the lowest empty one is often a diffuse state, and the dipole is about the centre of mass.", "tests": "Of 464 species that were searched again with twice the starts, 13 came out over 14 kJ/mol lower with outer waters, which is 2.5 powers of ten in a constant, and 13 as much higher. The largest fall was 25 kJ/mol. Of 925 searches of outer waters on ions that had several, 1 ended over 25 kJ/mol above their middle one, or the lower of two. Such a stray is left out, but wouldn't be noticed in a complex with a ligand, which nearly always has only one. In 189 reactions with no outer waters, ωB97M-V/def2-QZVPPD was 2.9 kJ/mol from the main method on average (4.2% of their free energies' mean size). In 189 reactions with no outer waters, ωB97M-V by Psi4 was 0.9 kJ/mol from the main method on average (1.3% of their free energies' mean size).", "runs": "The runs below include those on rival forms, whose warnings needn't apply to the forms that are used."}, "results": [{"model": "with 12 outer waters", "equation": "[Ce(C₂H₆O₇P₂)(OH)(H₂O)₅]⁺ ⇌ [Ce(C₂H₅O₇P₂)(OH)(H₂O)₄] + H₂O + H⁺", "known_error": "Against 183 pKa values of complexes and oxoacids that were measured, or follow from measured constants, ωB97M-V's values with 12 outer waters were 1.6 powers of ten off on average (26% of their mean size), with a mean error of −0.3. The other methods' average misses were: PBE0-D3(BJ) 2.2, r²SCAN-D4 2.6, CCSD(T) 2.1 (on 81). Between like-charged cases that differ only in the ion or the ligand, the 1548 changes were off by 55% of their measured mean size, and 90% of the 1221 of a power of ten or more had the right sign. Within one oxidation state, the 563 changes were off by 80% of their measured mean size, and 85% of the 362 of a power of ten or more had the right sign. The check of ωB97M-V, whose marks were 2 powers of ten, 50% and 85%, was missed. For the 50 with this case's charges, the mean error was −0.1, with a standard deviation of 2.5. For the 4 with this ligand, the mean error was +0.4. Too few have this ion to give an error for those.", "scatter": "Independent searches of one solute's outer waters scatter by about 6 kJ/mol, which here is a standard deviation of about 1.4 in the value.", "pKa": {"ωB97M-V": -1.3, "PBE0-D3(BJ)": -3.5, "r²SCAN-D4": -4.7}, "agreement": "The 3 methods agree in sign, and span 3.4, or 262% of ωB97M-V's value. They share the structures and the model of the water, whose errors aren't in that spread."}, {"model": "with no outer waters", "equation": "[Ce(C₂H₆O₇P₂)(OH)(H₂O)₅]⁺ ⇌ [Ce(C₂H₅O₇P₂)(OH)(H₂O)₄] + H₂O + H⁺", "known_error": "Against 184 pKa values of complexes and oxoacids that were measured, or follow from measured constants, ωB97M-V's values with no outer waters were 3.7 powers of ten off on average (61% of their mean size), with a mean error of −1.6. The other methods' average misses were: PBE0-D3(BJ) 3.7, r²SCAN-D4 3.6, LC-ωPBE-D3(BJ) 3.8, CCSD(T) 4.3 (on 98). Between like-charged cases that differ only in the ion or the ligand, the 1583 changes were off by 91% of their measured mean size, and 87% of the 1256 of a power of ten or more had the right sign. Within one oxidation state, the 564 changes were off by 118% of their measured mean size, and 85% of the 363 of a power of ten or more had the right sign. The check of ωB97M-V, whose marks were 2 powers of ten, 50% and 85%, was missed. For the 50 with this case's charges, the mean error was −2.6, with a standard deviation of 3.1. For the 4 with this ligand, the mean error was +0.4. Too few have this ion to give an error for those.", "pKa": {"ωB97M-V": 0.7, "PBE0-D3(BJ)": 3.3, "r²SCAN-D4": 1.6, "LC-ωPBE-D3(BJ)": 3.0}, "agreement": "The 4 methods agree in sign, and span 2.6. They share the structures and the model of the water, whose errors aren't in that spread.", "in_another_continuum": {"ωB97M-V in C-PCM": -2.3}}], "free_energy's_parts_kJ_per_mol": {"ωB97M-V energy in a vacuum": 994.8, "ωB97M-V SMD solvation": 199.8, "the protons' cited hydration": -1112.5, "B3LYP-D4 nuclear motion, with spin and symmetry": -78.3, "total with no outer waters": 3.8, "ωB97M-V change to the model with outer waters": -11.3, "total with 12 outer waters": -7.4}, "species": [{"species": "[Ce(C₂H₆O₇P₂)(OH)(H₂O)₅]⁺", "spin": "singlet", "coordination_number": 8, "shape": "dodecahedral", "bonds_to_the_centre": [{"donor": "phosphoryl O of C₂H₆O₇P₂", "B3LYP-D4_lengths_Å": [2.253, 2.269], "ωB97M-V_bond_orders": [0.73, 0.71]}, {"donor": "OH", "B3LYP-D4_lengths_Å": [2.089], "ωB97M-V_bond_orders": [1.27]}, {"donor": "H₂O", "B3LYP-D4_lengths_Å": [2.526, 2.531, 2.557, 2.56, 2.664], "ωB97M-V_bond_orders": [0.35, 0.34, 0.34, 0.33, 0.26]}], "ωB97M-V_charges_e": {"Ce": 1.38, "C₂H₆O₇P₂": -1.1, "H₂O, on average": 0.19, "OH": -0.22}, "the_ligands'_movable_protons_are_on": {"phosphoryl O": 2, "alcohol O": 1}, "most_positive_proton": {"on": "O", "ωB97M-V_charge_e": 0.435, "B3LYP-D4_bond_length_Å": 0.971}, "ωB97M-V_levels_eV": {"highest filled": -10.028, "lowest empty": -1.783}, "ωB97M-V_dipole_D": 30.31, "ωB97M-V_SMD_solvation_energy_kJ_per_mol": -590.9, "B3LYP-D4_zero_point_energy_kJ_per_mol": 630.0, "symmetry_number": 0.5, "searched": {"relaxations by the learned potential": 616, "constitutions ranked by DFT": 64, "forms that DFT began to relax": 18}, "other_forms": [{"form": "[Ce(C₂H₅O₇P₂)(H₂O)₇]⁺", "spin": "singlet", "shape": "tricapped trigonal prismatic", "donors": {"phosphoryl O of C₂H₅O₇P₂": 2, "H₂O": 7}, "the_ligands'_movable_protons_are_on": {"phosphoryl O": 1, "alcohol O": 1}, "free_energy_above_it_with_no_outer_waters_kJ_per_mol": {"ωB97M-V": 19.8, "PBE0-D3(BJ)": 21.8, "r²SCAN-D4": 9.7, "LC-ωPBE-D3(BJ)": 30.2}}, {"form": "[Ce(C₂H₆O₇P₂)(OH)(H₂O)₄]⁺", "spin": "singlet", "shape": "capped trigonal prismatic", "donors": {"phosphoryl O of C₂H₆O₇P₂": 2, "H₂O": 4, "OH": 1}, "the_ligands'_movable_protons_are_on": {"phosphoryl O": 2, "alcohol O": 1}, "free_energy_above_it_with_no_outer_waters_kJ_per_mol": {"ωB97M-V": 8.7, "PBE0-D3(BJ)": 4.3, "r²SCAN-D4": 12.2, "LC-ωPBE-D3(BJ)": 1.9}}], "B3LYP-D4_harmonic_wavenumbers_cm⁻¹": "37 40 59 71 78 80 89 98 99 113 115 123 129 132 135 145 151 160 175 186 195 198 210 213 216 223 227 235 245 249 255 264 270 280 291 300 304 329 342 343 364 378 380 405 417 433 435 449 452 453 461 478 494 501 512 527 531 634 787 795 843 864 875 916 958 992 1004 1086 1096 1125 1156 1207 1225 1303 1381 1433 1444 1558 1560 1561 1562 1595 3043 3129 3152 3271 3372 3743 3743 3744 3744 3745 3746 3762 3799 3824 3825 3826 3826", "B3LYP-D4_atoms_Å": "Ce 0.000 0.000 0.000; O -1.187 -1.930 0.122; P -2.094 -2.879 -0.676; O -1.498 -4.163 -1.126; O -3.359 -3.214 0.256; C -2.824 -1.908 -2.079; C -3.638 -2.822 -2.996; O -3.650 -0.866 -1.519; P -1.541 -0.991 -3.051; O -0.877 -0.004 -2.075; O -2.139 -0.405 -4.278; O -0.440 -2.078 -3.430; H -4.404 -3.359 -2.415; H -4.137 -2.222 -3.769; H -2.991 -3.563 -3.485; O -0.284 1.091 2.261; O -2.426 0.743 0.320; O 1.273 -1.364 1.710; O 1.286 -1.901 -1.354; O 1.911 0.802 -0.260; O -0.355 2.481 -0.524; H 1.337 -2.720 -0.834; H 2.152 1.461 -0.933; H -1.279 2.711 -0.329; H -2.757 0.535 1.208; H -0.629 1.999 2.229; H 0.716 -1.885 2.312; H -4.504 -1.240 -1.246; H 0.287 -2.133 -2.753; H -3.705 -2.460 0.764; H 2.205 -1.652 -1.542; H 0.524 1.135 2.798; H -2.955 0.184 -0.302; H 1.884 -0.870 2.281; H 0.184 3.092 0.004", "forms_compared_with_outer_waters": {"about": "Each is from its own search, and as DFT left it. Their free energies are by ωB97M-V and the learned potential's vibrations, and are unsure by about 10 kJ/mol. ", "forms": [{"form": "[Ce(C₂H₆O₇P₂)(OH)(H₂O)₅]⁺", "spin": "singlet", "shape": "dodecahedral", "donors": {"phosphoryl O of C₂H₆O₇P₂": 2, "H₂O": 5, "OH": 1}, "the_ligands'_movable_protons_are_on": {"phosphoryl O": 2, "alcohol O": 1}, "free_energy_kJ_per_mol": 0}, {"form": "[Ce(C₂H₅O₇P₂)(H₂O)₇]⁺", "spin": "singlet", "shape": "capped square antiprismatic", "donors": {"phosphoryl O of C₂H₅O₇P₂": 2, "H₂O": 7}, "the_ligands'_movable_protons_are_on": {"phosphoryl O": 1, "alcohol O": 1}, "free_energy_kJ_per_mol": 2}]}, "its_clusters_with_outer_waters": [{"hydrogen_bonds_given_to_the_outer_waters": 11, "hydrogen_bonds_taken_from_them": 6, "ωB97M-V_charge_on_them_e": 0.49, "B3LYP-D4_bonds_to_the_centre_Å": {"phosphoryl O of C₂H₆O₇P₂": [2.293, 2.426], "OH": [2.077], "H₂O": [2.431, 2.435, 2.527, 2.555, 2.605]}, "ωB97M-V_chemical_potential_less_that_with_no_outer_waters_kJ_per_mol": -23.4}], "the_first_cluster's_B3LYP-D4_atoms_Å": "Ce 0.000 0.000 0.000; O -1.804 -1.618 -0.095; P -2.826 -2.111 -1.120; O -2.462 -3.368 -1.858; O -4.205 -2.311 -0.361; C -3.106 -0.785 -2.387; C -4.218 -1.188 -3.361; O -3.427 0.458 -1.751; P -1.503 -0.543 -3.290; O -0.422 -0.330 -2.230; O -1.594 0.512 -4.341; O -1.259 -1.963 -3.987; H -5.165 -1.310 -2.816; H -4.347 -0.401 -4.118; H -3.985 -2.132 -3.869; O 0.072 1.711 1.962; O -2.233 1.036 0.572; O 0.028 -0.972 2.362; O 1.122 -2.107 -0.475; O 2.023 0.432 0.189; O 0.082 2.164 -1.107; H 0.645 -2.917 -0.804; H 2.415 0.891 0.968; H -0.699 2.413 -1.656; H -2.208 2.004 0.778; H -0.398 2.555 1.801; H -0.546 -1.778 2.461; H -4.385 0.476 -1.465; H -1.495 -2.712 -3.388; H -4.350 -1.648 0.380; H 1.754 -2.446 0.213; H 0.981 1.909 2.272; H -2.708 0.926 -0.291; H -0.379 -0.270 2.897; H 0.447 2.999 -0.722; O 2.578 -1.177 3.352; H 1.625 -1.137 3.096; H 2.585 -1.430 4.288; O 0.390 -4.943 1.548; H 0.303 -5.792 2.006; H -0.355 -4.382 1.873; O -0.024 -4.425 -1.198; H -0.956 -4.153 -1.370; H 0.001 -4.774 -0.281; O -1.539 -3.109 2.164; H -2.356 -3.216 2.675; H -1.791 -2.668 1.317; O -5.885 0.596 -0.712; H -6.187 1.513 -0.630; H -5.590 0.338 0.188; O 2.748 1.496 2.638; H 3.538 2.001 2.878; H 2.845 0.602 3.044; O 2.652 -3.279 1.425; H 1.928 -3.910 1.636; H 2.701 -2.658 2.181; O -1.701 5.023 -1.083; H -2.225 5.806 -1.309; H -1.898 4.348 -1.771; O -2.117 2.777 -2.671; H -1.821 2.287 -3.466; H -2.751 2.145 -2.271; O -4.468 -0.398 1.467; H -4.593 -0.592 2.408; H -3.634 0.119 1.390; O -1.860 3.618 1.279; H -1.870 4.204 0.483; H -2.482 4.009 1.910; O 0.937 4.613 -0.316; H 0.995 4.744 0.642; H 0.056 4.972 -0.567"}, {"species": "[Ce(C₂H₅O₇P₂)(OH)(H₂O)₄]", "spin": "singlet", "coordination_number": 8, "shape": "dodecahedral", "bonds_to_the_centre": [{"donor": "phosphoryl O of C₂H₅O₇P₂", "B3LYP-D4_lengths_Å": [2.318, 2.37, 2.416], "ωB97M-V_bond_orders": [0.68, 0.55, 0.56]}, {"donor": "OH", "B3LYP-D4_lengths_Å": [2.107], "ωB97M-V_bond_orders": [1.21]}, {"donor": "H₂O", "B3LYP-D4_lengths_Å": [2.516, 2.538, 2.542, 2.564], "ωB97M-V_bond_orders": [0.35, 0.34, 0.33, 0.33]}], "ωB97M-V_charges_e": {"Ce": 1.33, "C₂H₅O₇P₂": -1.79, "H₂O, on average": 0.18, "OH": -0.26}, "the_ligands'_movable_protons_are_on": {"alcohol O": 1, "phosphoryl O": 1}, "most_positive_proton": {"on": "O", "ωB97M-V_charge_e": 0.435, "B3LYP-D4_bond_length_Å": 0.971}, "ωB97M-V_levels_eV": {"highest filled": -9.496, "lowest empty": -1.501}, "ωB97M-V_dipole_D": 28.1, "ωB97M-V_SMD_solvation_energy_kJ_per_mol": -360.3, "B3LYP-D4_zero_point_energy_kJ_per_mol": 535.5, "symmetry_number": 0.5, "searched": {"relaxations by the learned potential": 1176, "constitutions ranked by DFT": 125, "forms that DFT began to relax": 26}, "other_forms": [{"form": "[Ce(C₂H₅O₇P₂)(OH)(H₂O)₄]", "spin": "singlet", "shape": "square antiprismatic", "donors": {"phosphoryl O of C₂H₅O₇P₂": 2, "alcohol O of C₂H₅O₇P₂": 1, "H₂O": 4, "OH": 1}, "the_ligands'_movable_protons_are_on": {"phosphoryl O": 2}, "free_energy_above_it_with_no_outer_waters_kJ_per_mol": {"ωB97M-V": 1.4, "PBE0-D3(BJ)": -2.9, "r²SCAN-D4": -1.9, "LC-ωPBE-D3(BJ)": -2.3}}, {"form": "[Ce(C₂H₅O₇P₂)(OH)(H₂O)₃]", "spin": "singlet", "shape": "pentagonal bipyramidal", "donors": {"phosphoryl O of C₂H₅O₇P₂": 3, "H₂O": 3, "OH": 1}, "the_ligands'_movable_protons_are_on": {"alcohol O": 1, "phosphoryl O": 1}, "free_energy_above_it_with_no_outer_waters_kJ_per_mol": {"ωB97M-V": -1.9, "PBE0-D3(BJ)": -7.9, "r²SCAN-D4": 1.3, "LC-ωPBE-D3(BJ)": -9.9}}], "B3LYP-D4_harmonic_wavenumbers_cm⁻¹": "46 56 62 70 75 90 97 108 112 116 131 139 147 149 154 164 178 183 186 192 206 216 222 229 239 243 248 256 275 283 302 303 323 328 335 340 350 378 394 418 426 441 461 464 466 471 480 491 518 534 562 631 786 816 856 910 935 952 988 1017 1064 1115 1132 1162 1181 1313 1382 1433 1448 1552 1558 1562 1586 3042 3126 3145 3382 3744 3745 3746 3748 3751 3774 3799 3825 3832 3833", "B3LYP-D4_atoms_Å": "Ce 0.000 0.000 0.000; O -1.316 -1.433 -1.433; P -0.248 -1.579 -2.547; O 0.767 -0.460 -2.139; O -0.733 -1.534 -3.959; C 0.642 -3.189 -2.237; C -0.368 -4.335 -2.187; O 1.549 -3.461 -3.313; P 1.613 -3.032 -0.667; O 0.772 -2.218 0.316; O 2.974 -2.481 -0.965; O 1.821 -4.507 -0.071; H -1.043 -4.228 -1.327; H -0.973 -4.345 -3.106; H 0.159 -5.297 -2.104; O 0.615 -0.324 2.445; O 2.561 0.110 -0.048; O 0.401 1.961 0.658; O -2.147 -0.476 1.222; O -1.640 1.461 -1.272; H 2.298 -2.845 -3.262; H 1.023 -4.921 0.302; H 0.186 0.270 3.081; H 0.461 -1.223 2.776; H 2.887 -0.766 -0.371; H 2.940 0.221 0.838; H 1.207 2.217 1.136; H -2.932 -0.528 0.652; H -2.381 0.135 1.940; H -2.366 0.964 -1.682; H -2.055 2.188 -0.782", "forms_compared_with_outer_waters": {"about": "Each is from its own search, and as DFT left it. Their free energies are by ωB97M-V and the learned potential's vibrations, and are unsure by about 10 kJ/mol. ", "forms": [{"form": "[Ce(C₂H₅O₇P₂)(OH)(H₂O)₄]", "spin": "singlet", "shape": "dodecahedral", "donors": {"phosphoryl O of C₂H₅O₇P₂": 3, "H₂O": 4, "OH": 1}, "the_ligands'_movable_protons_are_on": {"alcohol O": 1, "phosphoryl O": 1}, "free_energy_kJ_per_mol": 0}, {"form": "[Ce(C₂H₅O₇P₂)(OH)(H₂O)₄]", "spin": "singlet", "shape": "dodecahedral", "donors": {"phosphoryl O of C₂H₅O₇P₂": 2, "alcohol O of C₂H₅O₇P₂": 1, "H₂O": 4, "OH": 1}, "the_ligands'_movable_protons_are_on": {"phosphoryl O": 2}, "free_energy_kJ_per_mol": 11}, {"form": "[Ce(C₂H₅O₇P₂)(OH)(H₂O)₃]", "spin": "singlet", "shape": "pentagonal bipyramidal", "donors": {"phosphoryl O of C₂H₅O₇P₂": 3, "H₂O": 3, "OH": 1}, "the_ligands'_movable_protons_are_on": {"alcohol O": 1, "phosphoryl O": 1}, "free_energy_kJ_per_mol": 49}]}, "its_clusters_with_outer_waters": [{"hydrogen_bonds_given_to_the_outer_waters": 9, "hydrogen_bonds_taken_from_them": 9, "ωB97M-V_charge_on_them_e": 0.22, "B3LYP-D4_bonds_to_the_centre_Å": {"phosphoryl O of C₂H₅O₇P₂": [2.291, 2.331, 2.556], "OH": [2.157], "H₂O": [2.448, 2.461, 2.538, 2.566]}, "ωB97M-V_chemical_potential_less_that_with_no_outer_waters_kJ_per_mol": -50.8}], "the_first_cluster's_B3LYP-D4_atoms_Å": "Ce 0.000 0.000 0.000; O -1.616 -1.445 -1.353; P -0.652 -1.569 -2.559; O 0.425 -0.481 -2.241; O -1.280 -1.435 -3.915; C 0.221 -3.207 -2.411; C -0.817 -4.327 -2.317; O 1.006 -3.461 -3.577; P 1.298 -3.171 -0.883; O 0.641 -2.197 0.104; O 2.721 -2.804 -1.218; O 1.259 -4.613 -0.243; H -1.387 -4.272 -1.382; H -1.519 -4.259 -3.162; H -0.310 -5.301 -2.357; O 0.795 -0.474 2.394; O 2.507 -0.007 -0.399; O 0.704 1.889 0.768; O -1.986 -0.206 1.440; O -1.376 1.633 -1.197; H 1.651 -2.734 -3.720; H 0.545 -4.720 0.489; H 0.216 -0.030 3.054; H 0.882 -1.424 2.664; H 2.755 -0.901 -0.716; H 2.984 0.108 0.457; H 1.562 1.909 1.222; H -2.879 0.125 1.153; H -1.827 0.155 2.346; H -1.865 1.394 -2.027; H -1.980 2.216 -0.659; O -3.026 3.091 0.352; H -2.431 3.182 1.132; H -3.614 2.332 0.553; O -2.422 -2.980 0.818; H -2.366 -2.180 1.372; H -2.129 -2.625 -0.051; O 2.797 -1.251 -3.554; H 3.081 -1.765 -2.770; H 2.044 -0.737 -3.193; O -1.138 0.901 3.772; H -1.539 0.887 4.653; H -1.146 1.839 3.457; O 1.378 -3.065 3.011; H 2.230 -3.049 2.502; H 1.627 -3.221 3.934; O -1.066 3.189 2.330; H -0.366 2.789 1.744; H -0.721 4.048 2.616; O 3.705 -2.728 1.563; H 3.505 -2.759 0.606; H 3.788 -1.773 1.768; O 3.465 0.032 2.140; H 2.527 0.001 2.442; H 3.908 0.723 2.655; O -2.756 0.944 -3.479; H -2.220 0.186 -3.805; H -3.479 0.495 -2.993; O -0.439 -4.694 1.685; H -1.168 -4.088 1.396; H 0.130 -4.145 2.274; O -4.176 -0.686 -1.674; H -4.746 -1.440 -1.886; H -3.260 -1.055 -1.561; O -4.388 0.681 0.626; H -4.456 0.165 -0.221; H -5.147 0.421 1.170"}], "run_times": ["a search by a learned potential (OrbMol-v2, with a cheap continuum), with single points and forces by B3LYP-D4 in C-PCM water in PySCF, 3 runs (37 to 41 atoms): 2,485 to 2,831 s each on 16 vCPUs (AMD EPYC, Intel Xeon).", "relaxation of the likeliest forms by B3LYP-D4 in C-PCM water, in PySCF, 6 runs (34 to 41 atoms): 1,347 to 8,810 s each on 16 vCPUs (AMD EPYC, Intel Xeon).", "a search by a learned potential, with no result as it passed its time limit: 5,404 s on 16 vCPUs (AMD EPYC).", "a search by a learned potential (OrbMol-v2, with a cheap continuum and a closed-shell stand-in for the centre), with single points and forces by B3LYP-D4 in C-PCM water in PySCF (41 atoms): 2,690 s on 32 vCPUs (AMD EPYC).", "a search by a learned potential (OrbMol-v2, with a cheap continuum), with single points by B3LYP-D4 in C-PCM water in PySCF (3 atoms): 18 s on 8 vCPUs (AMD EPYC).", "relaxation of the likeliest forms by B3LYP-D4 in C-PCM water, in PySCF (3 atoms): 17 s on 4 vCPUs (AMD EPYC).", "vibrations by B3LYP-D4 in C-PCM water, in PySCF (3 atoms): 5 s on 4 vCPUs (AMD EPYC).", "def2-TZVPD single points in PySCF, in four functionals in SMD water, and in ωB97M-V also in C-PCM and a vacuum (3 atoms): 11 s on 4 vCPUs (AMD EPYC).", "def2-TZVPD single points in PySCF, in four functionals in SMD water, and in ωB97M-V also in C-PCM and a vacuum, 15 runs (31 to 38 atoms): 988 to 2,511 s each on 16 vCPUs (AMD EPYC, Intel Xeon).", "vibrations by B3LYP-D4 in C-PCM water, in PySCF, 8 runs (28 to 38 atoms): 2,311 to 5,451 s each on 32 vCPUs (AMD EPYC, Intel Xeon).", "a search of outer waters by a learned potential (OrbMol-v2, with a cheap continuum), 5 runs (67 to 74 atoms): 954 to 2,818 s each on 32 vCPUs (AMD EPYC, Intel Xeon).", "relaxation with outer waters by B3LYP-D4 in C-PCM water, in PySCF, 10 runs (67 to 74 atoms): 2,540 to 5,425 s each on 32 vCPUs (AMD EPYC, Intel Xeon).", "a search of outer waters by a learned potential (OrbMol-v2, with a cheap continuum), with a closed-shell stand-in for the centre, 5 runs (67 to 74 atoms): 1,465 to 2,448 s each on 32 vCPUs (AMD EPYC, Intel Xeon).", "def2-TZVPD single points in PySCF, in three functionals in SMD water, 5 runs (67 to 74 atoms): 1,563 to 2,194 s each on 60 vCPUs (AMD EPYC, Intel Xeon).", "vibrations with outer waters by B3LYP-D4 in C-PCM water, in PySCF, 13 runs (67 to 71 atoms): 2,717 to 6,943 s each on 32 vCPUs (AMD EPYC, Intel Xeon).", "a search by a learned potential (OrbMol-v2, with a cheap continuum), with single points by B3LYP-D4 in C-PCM water in PySCF (37 atoms): 1,664 s on 16 vCPUs (AMD EPYC).", "a search by a learned potential (OrbMol-v2, with a cheap continuum and a closed-shell stand-in for the centre), with single points and forces by B3LYP-D4 in C-PCM water in PySCF (40 atoms): 3,761 s on 16 vCPUs (Intel Xeon).", "def2-TZVPD single points in PySCF, in four functionals in SMD water, and in ωB97M-V also in C-PCM and a vacuum, 3 runs (25 to 28 atoms): 1,666 to 2,160 s each on 8 vCPUs (AMD EPYC, Intel Xeon).", "a search for forms with more bound waters by a learned potential (OrbMol-v2, with a cheap continuum), with single points by B3LYP-D4 in C-PCM water in PySCF (34 atoms): 179 s on 16 vCPUs (AMD EPYC)."]}